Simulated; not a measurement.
{"formula": "MgPt2", "space_group": "I4_1/amd", "property": "orbital make-up of the electronic states", "method": {"name": "r²SCAN, with Löwdin's projections of the states", "program": "our DFT code", "known_error": "In our tests on 61 crystals, our DFT code and VASP agreed within 0.05 eV on a centre and 1 point on a share nine times in ten, but another choice of orbitals often changes a share by 10 to 60% of itself, and typically moves a centre by 0.1 eV, or by 0.3 for an early metal's d and 0.7 for a metal's p."}, "notes": ["Our DFT code projects the states on free atoms' orbitals, made orthogonal by Löwdin's method, and our own script averages over energy, so counts and shares are approximate.", "A shell's centre is the mean energy of the middle 80% of its filled states, over all its element's atoms, and its marks are the means around their 10% and 90% points. Its count includes its share of the bonds, so a formally empty shell has one too.", "Energies are from the Fermi level, and states are counted down to −12 eV. A shell may have gaps between its marks, so its centre is a mean and needn't be a level. Weight in a distant band can pull a mark far out, and the centre too.", "Densities of states are of both spins, and are converged to about 5%, except beside narrow peaks and in dips. Those at the Fermi level are averaged over about 0.1 eV, so beside a steep edge they take in its tail.", "The rest of the states lies in shells that aren't named, such as most elements' outer s, or in no orbital, as between the atoms. Most metals' empty p shells aren't projected on, so their neighbours' counts and shares take in part of that weight.", "These states are calculated without spin–orbit coupling, which would split Pt 5d."], "values": {"filled_shells": {"Pt 5d": {"electrons_per_atom": 9.2, "centre_eV": -3.12, "lower_mark_eV": -5.3, "upper_mark_eV": -1.0}}, "states_at_the_fermi_level_per_eV_per_atom": 0.37, "mean_states_per_eV_per_atom_in_ranges_from_the_fermi_level": {"−1.5 to 0 eV": 0.89, "−0.3 to 0 eV": 0.45, "0 to 0.3 eV": 0.31, "0 to 1.5 eV": 0.3}, "shares_at_the_fermi_level_percent": {"Pt 5d": 65, "the rest": 35}, "states_at_the_fermi_level_per_eV_per_atom_of_its_element": {"Pt 5d": 0.36}}, "structure": {"origin_choice": 2, "cell": {"a": 3.914, "c": 24.065}, "sites": [["Mg", "8e", 0, 0.25, 0.2959], ["Pt", "8e", 0, 0.25, 0.1234], ["Pt", "8e", 0, 0.25, 0.7907]], "relaxed_in": "r²SCAN", "starting_structure": "a calculated one from the Alexandria database"}, "ground_state": {"method": "r²SCAN", "program": "our DFT code", "energy_above_hull_meV_per_atom": 0, "magnetic_order": "none"}, "notes_on_the_results": {"notes": ["Within 1.5 eV of the Fermi level the density of states, per eV and atom and averaged over about 0.1 eV, is highest (1.39) at the lower end of that range. Within 1.5 eV of the Fermi level it is lowest (0.17) at the upper end of that range."]}, "run_times": {"this_property": ["Our DFT code, r²SCAN single point with density of states (12 atoms, 9×9×9 k-mesh, 17×17×17 k-mesh for the density of states): 43 s on 16 vCPUs (AMD EPYC)."]}}